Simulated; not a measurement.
{"formula": "Ti2NiRuSb2", "space_group": "I-42d", "property": "infrared spectrum", "method": {"name": "r²SCAN, from the harmonic vibrations at Γ and the Born charges", "program": "dft", "known_error": "In our tests of r²SCAN on 200 measured infrared and Raman lines of 41 crystals, half of the frequencies were within 1.6% and nine in ten within 7%, soft ones worst, but no intensity was compared with a measurement."}, "notes": ["By symmetry, the optical modes are 2A1 + 4B1, seen in Raman spectra alone; 5B2 + 9E, seen in both Raman and infrared spectra; and 4A2, seen in neither.", "Only a few kinds of bond are examined in naming a mode's motion, so it may also stretch others.", "The lines are at their harmonic, transverse frequencies. Stability away from Γ wasn't calculated. Intensities are areas, averaged over directions and for a mole of the formula as it's written. A relative one has the largest as 100, and is null where symmetry forbids the line. Brackets give the direction of the field that is absorbed. Only the main shares of the kinetic energy are given.", "The values leave out spin–orbit coupling."], "caution": "The crystal's structure or ground state is in some doubt; see the notes after the results.", "structure": {"cell": {"a": 6.019, "c": 12.003}, "sites": [["Ti", "8d", 0.2546, 0.25, 0.125], ["Ni", "4a", 0, 0, 0], ["Ru", "4b", 0, 0, 0.5], ["Sb", "8d", 0.7622, 0.25, 0.125]], "relaxed_in": "r²SCAN", "starting_structure": "a calculated one from the Open Quantum Materials Database"}, "values": {"infrared_active_lines": 14, "strongest_line_cm-1": 244, "its_intensity_km_per_mol": 1745, "total_intensity_km_per_mol": 3522, "highest_polar_longitudinal_frequency_cm-1": 294, "lines": [{"frequency_cm-1": 110, "symmetry": "E (⊥ c)", "relative_intensity": 0, "raman_active": true, "kinetic_energy": "Sb 65%, Ru 16%"}, {"frequency_cm-1": 110, "symmetry": "B2 (∥ c)", "relative_intensity": 0, "raman_active": true, "kinetic_energy": "Sb 65%"}, {"frequency_cm-1": 114, "symmetry": "A2", "relative_intensity": null, "raman_active": false, "kinetic_energy": "Sb 72%, Ti 28%"}, {"frequency_cm-1": 117, "symmetry": "B1", "relative_intensity": null, "raman_active": true, "kinetic_energy": "Sb 67%"}, {"frequency_cm-1": 132, "symmetry": "A1", "relative_intensity": null, "raman_active": true, "kinetic_energy": "Sb 79%, Ti 21%"}, {"frequency_cm-1": 140, "symmetry": "E (⊥ c)", "relative_intensity": 0, "raman_active": true, "kinetic_energy": "Sb 77%"}, {"frequency_cm-1": 145, "symmetry": "A2", "relative_intensity": null, "raman_active": false, "kinetic_energy": "Sb 80%, Ti 20%"}, {"frequency_cm-1": 195, "symmetry": "E (⊥ c)", "relative_intensity": 2, "raman_active": true, "kinetic_energy": "Ru 57%, Ti 18%", "motion": "stretches Ru–Sb"}, {"frequency_cm-1": 196, "symmetry": "B2 (∥ c)", "relative_intensity": 2, "raman_active": true, "kinetic_energy": "Ru 37%, Ti 31%, Ni 23%", "motion": "stretches Ru–Sb"}, {"frequency_cm-1": 197, "symmetry": "B1", "relative_intensity": null, "raman_active": true, "kinetic_energy": "Ti 34%, Ru 32%, Ni 30%"}, {"frequency_cm-1": 205, "symmetry": "E (⊥ c)", "relative_intensity": 0, "raman_active": true, "kinetic_energy": "Ni 48%, Ti 21%, Ru 20%", "motion": "stretches Ni–Sb and Ru–Sb"}, {"frequency_cm-1": 216, "symmetry": "B2 (∥ c)", "relative_intensity": 2, "raman_active": true, "kinetic_energy": "Sb 49%, Ti 28%, Ni 17%"}, {"frequency_cm-1": 217, "symmetry": "E (⊥ c)", "relative_intensity": 3, "raman_active": true, "kinetic_energy": "Ni 37%, Sb 33%, Ti 23%", "motion": "stretches Ni–Sb"}, {"frequency_cm-1": 232, "symmetry": "E (⊥ c)", "relative_intensity": 0, "raman_active": true, "kinetic_energy": "Ti 63%, Sb 15%"}, {"frequency_cm-1": 234, "symmetry": "E (⊥ c)", "relative_intensity": 21, "raman_active": true, "kinetic_energy": "Ni 52%, Ti 17%, Sb 17%", "motion": "stretches Ni–Sb"}, {"frequency_cm-1": 235, "symmetry": "B1", "relative_intensity": null, "raman_active": true, "kinetic_energy": "Ru 50%, Ni 50%"}, {"frequency_cm-1": 241, "symmetry": "B2 (∥ c)", "relative_intensity": 59, "raman_active": true, "kinetic_energy": "Ti 49%, Ni 35%"}, {"frequency_cm-1": 244, "symmetry": "E (⊥ c)", "relative_intensity": 100, "raman_active": true, "kinetic_energy": "Ti 58%, Ru 30%"}, {"frequency_cm-1": 251, "symmetry": "B1", "relative_intensity": null, "raman_active": true, "kinetic_energy": "Ti 54%, Sb 29%"}, {"frequency_cm-1": 251, "symmetry": "A2", "relative_intensity": null, "raman_active": false, "kinetic_energy": "Ti 72%, Sb 28%"}, {"frequency_cm-1": 252, "symmetry": "E (⊥ c)", "relative_intensity": 5, "raman_active": true, "kinetic_energy": "Ti 71%, Sb 18%"}, {"frequency_cm-1": 256, "symmetry": "B2 (∥ c)", "relative_intensity": 6, "raman_active": true, "kinetic_energy": "Ti 62%, Sb 25%"}, {"frequency_cm-1": 274, "symmetry": "A1", "relative_intensity": null, "raman_active": true, "kinetic_energy": "Ti 79%, Sb 21%"}, {"frequency_cm-1": 287, "symmetry": "A2", "relative_intensity": null, "raman_active": false, "kinetic_energy": "Ti 80%, Sb 20%"}]}, "ground_state": {"method": "r²SCAN", "program": "dft", "energy_above_hull_meV_per_atom": 0, "magnetic_order": "none"}, "notes_on_the_results": {"notes": ["The Born charges, as means over directions and each element's atoms, are 3.28 for Ti, −3.83 for Ni, −6.65 for Ru and 1.97 for Sb.", "The remaining notes are on the crystal's structure and ground state.", "Without spin–orbit coupling, a narrow gap in r²SCAN of a compound of Sb, Te, Hg or Tl can be too wide as well as too narrow."]}, "run_times": {"this_property": ["r²SCAN DFPT Γ-point phonons, permittivity and Born charges with their ground state (12 atoms, 200 k-points, further k-points of its own for the field's response): 89 s on 16 vCPUs (AMD EPYC)."]}}